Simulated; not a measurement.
{"material": "amorphous Ga₀.₇La₀.₃O₁.₅ on GaN", "family": "amorphous insulators on GaN and silicon carbide", "design": {"channel": "GaN", "host": "Ga", "guest": "La", "share": 0.3, "nitrogen": 0}, "what": "one cell of amorphous Ga₀.₇La₀.₃O₁.₅", "formula": "Ga31La13O66", "method": "Quenched from the melt with the learned potential PET-MAD, which also gave the vibrations, and relaxed with its cell in r²SCAN (our DFT code). The gap with vibrations is from one snapshot, so its difference from the gap at rest is noisy. A gap is at Γ. It passes over one filled level for every 20 anions, and up to as many empty ones that are spread over fewer than ten atoms. The optical permittivity is from r²SCAN in VASP.", "check_against_measurements": {"summary": "Barriers for holes were compared with 18 photoemission values from three groups, mostly of simple oxides on GaN. A change of insulator within one group's values was 0.63 eV off, against 1.03 eV for predicting no change, but among the metal oxides alone it was hardly better than predicting no change. Barriers for electrons failed the same check (1.6 eV off, no better than no change), and oxynitrides, the interface's own dipole and the other properties are unchecked.", "properties": {"barrier for holes": {"bar": "missed, with an error in a change of 0.63 eV, where 0.5 was allowed and predicting no change gives 1.03", "least_change_taken_as_resolved": "0.65 eV"}}, "failed": {"barrier for electrons": "an error in a change of 1.63 eV, against a bar of 0.50 and 1.60 for predicting no change"}}, "known_limit": "Against 12 measured cases on GaN and SiC, ten of this method's conduction edges were within about 0.8 eV, as often high as low. MgO's was about 3 eV too low, and that of an oxide of Al and Ti 1.5 eV too high. So a change in the barrier for electrons between insulators was no better than predicting none.", "caveats": ["By our own rule, a cell is partly crystallised if its cations' strongest Bragg peak is over half a perfect crystal's. Glassy ones have 0.15 to 0.4 of it, and some lie between.", "The hybrid's gaps of these glasses can miss those of real films by about 2 eV either way. Silica's is 9.9 eV against a measured 8.9 (Afanas'ev and Stesmans, 2000), and MgO's barriers on GaN are 2.3 eV for holes and 0.1 for electrons, against a measured 1.2 and 2.8 (Supardan and colleagues, 2019)."], "quench_ps": 14.1, "partly_crystallised": false, "density_g_cm3": 5.186, "optical_permittivity_zz": 3.49, "gap_ev": {"r2scan": 3.137, "hse06": 4.173, "dielectric_dependent_pbe0": 5.236, "dielectric_dependent_pbe0_with_vibrations": 4.715}, "cations": {"Ga": {"anions_around": 4.129, "median_bond_angstrom": 1.85}, "La": {"anions_around": 6.538, "median_bond_angstrom": 2.496}}, "largest_force_left_ev_angstrom": 0.057, "structure_from_learned_potential": {"lattice_angstrom": [[11.712, 0.0, 0.0], [0.0, 11.712, 0.0], [0.0, 0.0, 11.712]], "sites_fractional": [["Ga", 0.5986, 0.0051, 0.0541], ["O", 0.5773, 0.4767, 0.8388], ["O", 0.0986, 0.7272, 0.5039], ["Ga", 0.9937, 0.8173, 0.5769], ["O", 0.8694, 0.5093, 0.5127], ["O", 0.8542, 0.9853, 0.3207], ["O", 0.6025, 0.4501, 0.3544], ["La", 0.5444, 0.7139, 0.5224], ["O", 0.6662, 0.5919, 0.6353], ["O", 0.0357, 0.5903, 0.1506], ["O", 0.1147, 0.3939, 0.2498], ["O", 0.8752, 0.3049, 0.3538], ["O", 0.2516, 0.0571, 0.1349], ["O", 0.4636, 0.6686, 0.7173], ["La", 0.0583, 0.2902, 0.426], ["Ga", 0.8552, 0.073, 0.5969], ["La", 0.5714, 0.0746, 0.5771], ["O", 0.7972, 0.3861, 0.7179], ["Ga", 0.1168, 0.0227, 0.6914], ["Ga", 0.724, 0.8508, 0.9153], ["O", 0.5062, 0.8912, 0.603], ["Ga", 0.6511, 0.3606, 0.763], ["Ga", 0.7871, 0.8809, 0.418], ["O", 0.4526, 0.6566, 0.3552], ["La", 0.0911, 0.5542, 0.9313], ["O", 0.8727, 0.1583, 0.8873], ["O", 0.8334, 0.5313, 0.2425], ["O", 0.0486, 0.7551, 0.9708], ["O", 0.7477, 0.9804, 0.53], ["Ga", 0.9978, 0.8376, 0.8482], ["Ga", 0.376, 0.9604, 0.139], ["O", 0.3396, 0.8635, 0.8005], ["O", 0.0754, 0.1748, 0.99], ["O", 0.7053, 0.7246, 0.8312], ["Ga", 0.3664, 0.7105, 0.8331], ["Ga", 0.9414, 0.919, 0.2097], ["O", 0.3489, 0.3455, 0.7437], ["La", 0.8555, 0.5849, 0.6914], ["O", 0.5785, 0.3118, 0.6285], ["O", 0.642, 0.2529, 0.8813], ["O", 0.0361, 0.1807, 0.2274], ["Ga", 0.9691, 0.0542, 0.9535], ["Ga", 0.6263, 0.2908, 0.0354], ["O", 0.8725, 0.5892, 0.9894], ["O", 0.9177, 0.0209, 0.0968], ["Ga", 0.2257, 0.1507, 0.0081], ["Ga", 0.0805, 0.2958, 0.1247], ["Ga", 0.7026, 0.7655, 0.1966], ["La", 0.8184, 0.1671, 0.2322], ["O", 0.8691, 0.7781, 0.1861], ["Ga", 0.7282, 0.1201, 0.8484], ["O", 0.4257, 0.0805, 0.7203], ["O", 0.9937, 0.7487, 0.7209], ["Ga", 0.3537, 0.8751, 0.6374], ["Ga", 0.3331, 0.1523, 0.4198], ["Ga", 0.5315, 0.1151, 0.305], ["O", 0.0259, 0.4744, 0.7643], ["Ga", 0.3716, 0.3241, 0.1762], ["O", 0.3317, 0.7445, 0.5484], ["O", 0.2567, 0.5359, 0.0606], ["O", 0.9825, 0.3798, 0.0349], ["O", 0.5169, 0.0057, 0.1957], ["O", 0.7375, 0.1227, 0.6942], ["O", 0.4415, 0.0405, 0.4169], ["O", 0.4079, 0.2211, 0.2888], ["O", 0.8675, 0.9088, 0.8959], ["O", 0.9831, 0.9743, 0.6135], ["O", 0.4006, 0.4838, 0.5223], ["O", 0.224, 0.954, 0.6026], ["O", 0.447, 0.9688, 0.9969], ["O", 0.6462, 0.9944, 0.8954], ["O", 0.1878, 0.1191, 0.3877], ["Ga", 0.4515, 0.501, 0.3739], ["O", 0.2014, 0.6388, 0.308], ["La", 0.3885, 0.4568, 0.9126], ["La", 0.2424, 0.8089, 0.38], ["La", 0.9835, 0.5951, 0.3773], ["O", 0.1486, 0.1769, 0.6986], ["O", 0.6574, 0.1713, 0.3715], ["La", 0.4149, 0.6562, 0.1528], ["La", 0.9713, 0.2898, 0.7643], ["O", 0.3627, 0.4612, 0.2501], ["O", 0.6728, 0.8031, 0.3453], ["O", 0.3514, 0.2296, 0.5537], ["O", 0.8752, 0.7693, 0.4855], ["O", 0.1077, 0.4697, 0.4899], ["O", 0.2496, 0.6044, 0.8107], ["O", 0.4439, 0.651, 0.9538], ["Ga", 0.1806, 0.5278, 0.201], ["Ga", 0.3056, 0.1914, 0.7205], ["O", 0.4808, 0.3438, 0.062], ["O", 0.6244, 0.6325, 0.1643], ["La", 0.2166, 0.5809, 0.6011], ["O", 0.7258, 0.387, 0.1141], ["Ga", 0.6808, 0.5, 0.2283], ["O", 0.2457, 0.2915, 0.0816], ["Ga", 0.8755, 0.4742, 0.0994], ["Ga", 0.1374, 0.0638, 0.2494], ["La", 0.75, 0.3599, 0.4925], ["Ga", 0.5992, 0.623, 0.7784], ["O", 0.3357, 0.8275, 0.197], ["O", 0.9228, 0.2125, 0.5734], ["O", 0.0883, 0.9161, 0.2642], ["O", 0.6717, 0.8602, 0.0705], ["Ga", 0.4307, 0.3578, 0.6064], ["O", 0.305, 0.129, 0.8817], ["O", 0.6614, 0.1475, 0.0923], ["Ga", 0.947, 0.6975, 0.0769], ["Ga", 0.3987, 0.0024, 0.8536], ["O", 0.0732, 0.9793, 0.8424]]}, "structure_after_r2scan": {"lattice_angstrom": [[11.976, -0.167, -0.056], [-0.167, 11.758, -0.09], [-0.056, -0.09, 11.425]], "sites_fractional": [["Ga", 0.5931, 0.0046, 0.0544], ["O", 0.5744, 0.4751, 0.8412], ["O", 0.0972, 0.7221, 0.5038], ["Ga", 0.9909, 0.8107, 0.5732], ["O", 0.8639, 0.5093, 0.5233], ["O", 0.8542, 0.9878, 0.3221], ["O", 0.6193, 0.4379, 0.3512], ["La", 0.5536, 0.7223, 0.5255], ["O", 0.6653, 0.5937, 0.6379], ["O", 0.0443, 0.6148, 0.1671], ["O", 0.1157, 0.4017, 0.2519], ["O", 0.8826, 0.3093, 0.3535], ["O", 0.2469, 0.0544, 0.1293], ["O", 0.4645, 0.6673, 0.7167], ["La", 0.0642, 0.2844, 0.4298], ["Ga", 0.859, 0.066, 0.5963], ["La", 0.5795, 0.0713, 0.5869], ["O", 0.7916, 0.3821, 0.7261], ["Ga", 0.1155, 0.0228, 0.6869], ["Ga", 0.7207, 0.8559, 0.9144], ["O", 0.5071, 0.8949, 0.6136], ["Ga", 0.6462, 0.3588, 0.7659], ["Ga", 0.7889, 0.8788, 0.4158], ["O", 0.4834, 0.6437, 0.3593], ["La", 0.0972, 0.57, 0.9269], ["O", 0.8673, 0.1668, 0.9034], ["O", 0.8372, 0.5327, 0.2282], ["O", 0.0354, 0.7615, 0.9732], ["O", 0.749, 0.9666, 0.5396], ["Ga", 0.9863, 0.8426, 0.849], ["Ga", 0.3723, 0.9652, 0.1385], ["O", 0.3375, 0.8619, 0.7978], ["O", 0.0755, 0.1812, 0.9842], ["O", 0.7036, 0.7216, 0.8395], ["Ga", 0.3672, 0.7113, 0.831], ["Ga", 0.9352, 0.9179, 0.2074], ["O", 0.3541, 0.3435, 0.7509], ["La", 0.8481, 0.5809, 0.7121], ["O", 0.5754, 0.3052, 0.6274], ["O", 0.6372, 0.2456, 0.8777], ["O", 0.0406, 0.1851, 0.2276], ["Ga", 0.9664, 0.0599, 0.952], ["Ga", 0.6208, 0.283, 0.0344], ["O", 0.8788, 0.5825, 0.9806], ["O", 0.92, 0.0248, 0.0979], ["Ga", 0.2212, 0.1524, 0.0055], ["Ga", 0.0841, 0.302, 0.124], ["Ga", 0.6977, 0.7639, 0.1919], ["La", 0.8213, 0.1659, 0.2323], ["O", 0.8585, 0.7804, 0.1773], ["Ga", 0.7302, 0.1209, 0.8516], ["O", 0.4168, 0.0816, 0.7119], ["O", 0.9798, 0.7486, 0.721], ["Ga", 0.3544, 0.8829, 0.6327], ["Ga", 0.3347, 0.1504, 0.4207], ["Ga", 0.5345, 0.1176, 0.311], ["O", 0.0166, 0.4725, 0.775], ["Ga", 0.3758, 0.3192, 0.1762], ["O", 0.3368, 0.7556, 0.5344], ["O", 0.2517, 0.5379, 0.0626], ["O", 0.9884, 0.3851, 0.0331], ["O", 0.5127, 0.0083, 0.1985], ["O", 0.7492, 0.1262, 0.6944], ["O", 0.4453, 0.0476, 0.4277], ["O", 0.4131, 0.2196, 0.2916], ["O", 0.8601, 0.9178, 0.8885], ["O", 0.985, 0.9699, 0.606], ["O", 0.4103, 0.4765, 0.5196], ["O", 0.2216, 0.9522, 0.5998], ["O", 0.4437, 0.9754, 0.9945], ["O", 0.6444, 0.9953, 0.8923], ["O", 0.1928, 0.1121, 0.3841], ["Ga", 0.4747, 0.4898, 0.374], ["O", 0.2344, 0.6374, 0.3151], ["La", 0.3882, 0.4586, 0.92], ["La", 0.2247, 0.8222, 0.3794], ["La", 0.9746, 0.581, 0.384], ["O", 0.145, 0.1775, 0.6951], ["O", 0.6637, 0.1671, 0.3786], ["La", 0.4111, 0.6602, 0.1687], ["La", 0.9689, 0.2895, 0.772], ["O", 0.3859, 0.4584, 0.2448], ["O", 0.6704, 0.8062, 0.3432], ["O", 0.3349, 0.2385, 0.5524], ["O", 0.8811, 0.7676, 0.4678], ["O", 0.1067, 0.465, 0.4928], ["O", 0.2501, 0.6062, 0.7995], ["O", 0.4371, 0.6543, 0.959], ["Ga", 0.1764, 0.5381, 0.2051], ["Ga", 0.3, 0.1922, 0.7175], ["O", 0.4782, 0.3288, 0.0548], ["O", 0.625, 0.6275, 0.1583], ["La", 0.2355, 0.5827, 0.5792], ["O", 0.724, 0.3846, 0.104], ["Ga", 0.6858, 0.5005, 0.2226], ["O", 0.247, 0.2912, 0.0845], ["Ga", 0.8679, 0.4628, 0.0835], ["Ga", 0.1333, 0.0646, 0.2425], ["La", 0.7553, 0.3497, 0.4982], ["Ga", 0.5954, 0.6215, 0.781], ["O", 0.3342, 0.8352, 0.2054], ["O", 0.9259, 0.2066, 0.5719], ["O", 0.0799, 0.9182, 0.2604], ["O", 0.6654, 0.8639, 0.0709], ["Ga", 0.4319, 0.354, 0.6095], ["O", 0.2966, 0.1251, 0.8768], ["O", 0.6612, 0.1456, 0.0958], ["Ga", 0.9421, 0.6915, 0.0819], ["Ga", 0.3913, 0.0051, 0.8493], ["O", 0.0655, 0.9826, 0.8405]]}, "run_times": ["r²SCAN and HSE06 on the channel's crystal in our DFT code (4 atoms): 11 s on 16 vCPUs (Intel Xeon).", "melt, quench and vibrations of the glass with PET-MAD, 6 runs (110 atoms): 2,266 to 2,457 s each on 4 vCPUs (AMD EPYC).", "r²SCAN relaxation of the glass in our DFT code, 6 runs (110 atoms): 172 to 294 s each on 16 vCPUs (AMD EPYC, Intel Xeon).", "levels of the glass in our DFT code, once with HSE06 and twice with dielectric-dependent PBE0, 6 runs (110 atoms): 344 to 837 s each on 16 vCPUs (AMD EPYC, Intel Xeon).", "melt and quench of the insulator on the channel with PET-MAD, 10 runs (292 atoms): 1,285 to 3,091 s each on 16 vCPUs (AMD EPYC).", "r²SCAN relaxation of the stack in our DFT code, 10 runs (382 atoms): 382 to 869 s each on 16 vCPUs (Intel Xeon)."]}